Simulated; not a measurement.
{"formula": "ZrC5H5Br3", "space_group": "P-1", "property": "electric field gradients and quadrupole couplings", "method": {"name": "r²SCAN+rVV10", "program": "dft", "known_error": "In our tests on 74 crystals, 83 quadrupole couplings of various elements lay typically 10% from the measured ones, and within 25% four times in five, though small ones can be far off."}, "notes": ["The gradients are for atoms at rest. Vzz is the tensor's principal value of largest size. A coupling is the size of eQVzz/h, for the isotope's tabulated quadrupole moment Q (Stone, IAEA, INDC(NDS)-0833, 2021). A site's number counts its element's sites in the structure's order.", "Our tests had no ²H. Where water or a CH₃, NH₃ or NH₄ group turns, a measured coupling is an average, and can be far smaller.", "The remaining notes are on the crystal's structure and ground state.", "The gap in r²SCAN+rVV10 is typically 20 to 30% too narrow, by our tests."], "caution": "Some of these results are doubtful; see the notes after them.", "values": {"sites": {"Zr": {"Vzz_1e21_V_per_m2": -2.03, "asymmetry": 0.35, "isotope": "91Zr", "quadrupole_coupling_size_MHz": 8.65, "highest_NQR_line_MHz": 2.54}, "C1": {"Vzz_1e21_V_per_m2": 2.73, "asymmetry": 0.36}, "C2": {"Vzz_1e21_V_per_m2": 2.78, "asymmetry": 0.23}, "C3": {"Vzz_1e21_V_per_m2": 2.61, "asymmetry": 0.28}, "C4": {"Vzz_1e21_V_per_m2": 2.87, "asymmetry": 0.3}, "C5": {"Vzz_1e21_V_per_m2": 2.49, "asymmetry": 0.23}, "H1": {"Vzz_1e21_V_per_m2": 2.98, "asymmetry": 0.05, "isotope": "2H", "quadrupole_coupling_size_MHz": 0.206, "highest_NQR_line_MHz": 0.157}, "H2": {"Vzz_1e21_V_per_m2": 2.93, "asymmetry": 0.05, "isotope": "2H", "quadrupole_coupling_size_MHz": 0.202, "highest_NQR_line_MHz": 0.154}, "H3": {"Vzz_1e21_V_per_m2": 2.89, "asymmetry": 0.04, "isotope": "2H", "quadrupole_coupling_size_MHz": 0.2, "highest_NQR_line_MHz": 0.152}, "H4": {"Vzz_1e21_V_per_m2": 2.92, "asymmetry": 0.05, "isotope": "2H", "quadrupole_coupling_size_MHz": 0.202, "highest_NQR_line_MHz": 0.154}, "H5": {"Vzz_1e21_V_per_m2": 2.93, "asymmetry": 0.04, "isotope": "2H", "quadrupole_coupling_size_MHz": 0.203, "highest_NQR_line_MHz": 0.154}, "Br1": {"Vzz_1e21_V_per_m2": -22.0, "asymmetry": 0.56, "Vzz_axis": "at 88° to its shortest bond (to Zr)", "isotope": "79Br", "quadrupole_coupling_size_MHz": 164, "highest_NQR_line_MHz": 86.2}, "Br2": {"Vzz_1e21_V_per_m2": -19.8, "asymmetry": 0.93, "Vzz_axis": "at 88° to its shortest bond (to Zr)", "isotope": "79Br", "quadrupole_coupling_size_MHz": 148, "highest_NQR_line_MHz": 84.0}, "Br3": {"Vzz_1e21_V_per_m2": 16.3, "asymmetry": 0.65, "Vzz_axis": "at 23° to its shortest bond (to Zr)", "isotope": "79Br", "quadrupole_coupling_size_MHz": 122, "highest_NQR_line_MHz": 65.0}}}, "structure": {"cell": {"a": 6.6, "b": 7.124, "c": 9.042, "alpha": 100.47, "beta": 92.26, "gamma": 102.87}, "sites": [["Zr", "2i", 0.2199, 0.4265, 0.3356], ["C", "2i", 0.0645, 0.8766, 0.7606], ["C", "2i", 0.083, 0.2945, 0.0643], ["C", "2i", 0.0909, 0.7377, 0.8496], ["C", "2i", 0.1262, 0.0724, 0.2092], ["C", "2i", 0.2188, 0.1796, 0.1022], ["H", "2i", 0.1105, 0.3907, 0.9843], ["H", "2i", 0.1719, 0.9346, 0.6843], ["H", "2i", 0.1913, 0.9702, 0.2593], ["H", "2i", 0.2219, 0.6703, 0.8517], ["H", "2i", 0.3673, 0.1755, 0.0572], ["Br", "2i", 0.0425, 0.322, 0.5987], ["Br", "2i", 0.4357, 0.6779, 0.1919], ["Br", "2i", 0.4684, 0.7241, 0.5783]], "relaxed_in": "r²SCAN+rVV10", "starting_structure": "a measured one from the Crystallography Open Database"}, "ground_state": {"method": "r²SCAN+rVV10", "program": "dft", "energy_above_hull_meV_per_atom": 88, "magnetic_order": "none"}, "notes_on_the_results": {"notes": ["By Löwdin's projections, Br1's p orbital along the axis of Vzz holds 1.92 electrons, and the two across it 1.74 each on average; Br2's p orbital along the axis of Vzz holds 1.92 electrons, and the two across it 1.75 each on average; Br3's p orbital along the axis of Vzz holds 1.68 electrons, and the two across it 1.84 each on average. These counts move charge from anions to cations, so they compare only between sites with like neighbours, and to about 0.03 electron. In our tests an imbalance of under 0.2 electron followed the gradient poorly.", "Where the asymmetry is near 1, Vzz's sign and axis say little."]}, "run_times": {"this_property": ["r²SCAN+rVV10 single point with electric field gradients (28 atoms, 100 k-points): 14 s on 16 vCPUs (AMD EPYC).", "r²SCAN+rVV10 single point (28 atoms, 100 k-points): 22 s on 16 vCPUs (AMD EPYC).", "Together these used 9.6 vCPU-minutes."]}}